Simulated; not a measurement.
{"material": "amorphous W₆₇N₂₈P₅", "nominal_atomic_percent": {"N": 28.0, "P": 5.0, "W": 67.0}, "how_its_cells_were_made": "The learned potential PET-MAD-S 1.6 cooled 6 melts of about 100 atoms (starting temperature 4000 to 4400 K) at 88 to 97 K/ps, with its pressure corrected to DFT's, to 45% of their starting temperature, and then to 300 K in a few ps. VASP, in r²SCAN at one k-point, without spin, then relaxed each glass's atoms and volume at 0 K. Springs keep nitrogen atoms from pairing while a cell is hot, so a real melt might lose that nitrogen as gas. So fast a quench leaves more disorder than a real glass has, and the composition may really crystallise or unmix.", "cell": "Number 5 of 5. One cell's values scatter about the glass's.", "atoms_in_the_cell": {"N": 29, "P": 5, "W": 69}, "structure": {"method": "A learned potential's quench, relaxed in r²SCAN by VASP.", "cubic_cell_side_angstrom": 11.243, "positions_angstrom": {"N": [[0.73, 3.53, 5.65], [3.41, 3.98, 5.1], [3.34, 9.68, 10.22], [8.42, 4.78, 5.16], [3.03, 7.69, 8.2], [1.08, 9.86, 8.29], [9.1, 9.9, 2.3], [5.06, 5.35, 8.27], [7.88, 6.25, 3.0], [4.7, 0.12, 8.38], [5.32, 9.03, 2.97], [0.68, 2.44, 8.85], [2.05, 0.5, 6.8], [4.33, 6.34, 10.77], [3.28, 2.79, 10.64], [0.85, 5.58, 4.04], [8.41, 9.88, 4.9], [5.09, 10.65, 5.17], [8.24, 1.22, 2.33], [7.08, 10.82, 10.64], [5.49, 0.14, 1.4], [5.67, 2.91, 3.92], [9.81, 5.51, 8.73], [7.83, 7.97, 1.16], [10.19, 7.05, 4.3], [10.3, 3.19, 2.19], [7.17, 10.46, 7.56], [10.17, 6.72, 1.04], [6.46, 7.86, 9.19]], "P": [[0.02, 1.06, 3.66], [2.2, 9.89, 3.28], [3.12, 7.55, 4.95], [7.92, 1.69, 5.47], [8.61, 7.46, 6.67]], "W": [[3.81, 3.4, 3.14], [2.29, 10.38, 0.7], [8.91, 3.19, 3.82], [0.64, 3.45, 3.41], [10.9, 3.84, 7.69], [7.26, 1.59, 10.14], [9.7, 8.57, 11.17], [4.79, 5.56, 1.39], [4.6, 5.66, 4.63], [2.02, 5.34, 5.85], [1.77, 8.38, 9.61], [2.36, 1.04, 3.11], [10.46, 5.09, 5.1], [10.92, 6.61, 7.37], [8.66, 2.82, 1.03], [0.11, 0.65, 7.89], [4.26, 8.24, 0.0], [4.18, 3.85, 7.0], [11.22, 10.62, 10.62], [8.97, 11.01, 6.57], [6.68, 4.5, 2.91], [6.64, 3.75, 5.71], [3.85, 4.57, 9.85], [4.97, 10.89, 10.6], [10.04, 8.81, 5.3], [2.77, 10.95, 8.6], [9.05, 0.12, 3.8], [2.3, 6.19, 0.09], [1.83, 1.47, 10.17], [0.73, 10.71, 5.32], [4.6, 1.93, 9.37], [2.36, 2.1, 5.69], [4.89, 1.38, 5.04], [8.42, 5.12, 7.21], [10.48, 9.19, 7.99], [0.86, 8.08, 1.21], [10.13, 1.98, 10.01], [7.07, 6.45, 4.99], [3.52, 8.07, 2.44], [6.95, 8.85, 10.87], [6.35, 1.78, 2.37], [10.88, 4.83, 1.09], [2.31, 3.58, 1.05], [4.39, 6.85, 7.06], [4.63, 10.86, 3.07], [1.97, 5.84, 8.38], [11.11, 10.22, 2.37], [0.86, 7.86, 3.9], [6.29, 7.45, 2.44], [6.22, 5.99, 10.03], [8.5, 7.25, 9.12], [5.23, 8.7, 5.0], [0.28, 1.66, 1.17], [3.99, 1.46, 0.92], [2.22, 5.71, 2.69], [8.99, 11.24, 0.64], [8.67, 4.29, 9.92], [6.12, 3.49, 0.29], [11.04, 6.62, 10.13], [6.4, 3.77, 8.51], [6.7, 8.58, 7.36], [0.8, 4.06, 10.2], [8.65, 2.22, 7.81], [10.46, 2.05, 5.65], [8.02, 5.91, 0.75], [9.37, 7.82, 2.59], [1.65, 8.31, 6.71], [6.22, 0.98, 7.3], [8.69, 10.74, 9.16]]}}, "density": {"method": "The volume that VASP's r²SCAN gave after the learned potential's quench.", "known_error": "Against 31 measured amorphous metals it was 3% high on average, and its root-mean-square error in a change was 9%.", "g_per_cm3": 15.5}, "resistivity": {"method": "Calculated by the Kubo–Greenwood formula, in r²SCAN without spin, by our plane-wave PAW DFT code, at 500 eV on a shifted 3×3×3 mesh. The formula's delta function is broadened to a half-width of 0.1 eV at 1/e of its height. The conductivity is averaged over the axes. The structure is VASP's relaxed one, with no thermal motion, so the temperature enters only by the Fermi function. Spin–orbit coupling, localisation beyond the cell, and a real sample's impurities, voids and surfaces are left out.", "known_error": "It narrowly missed our bar on 93 measured amorphous metals with under 40% of Mn, Fe and Co. It was about 10% low on average, and the root-mean-square error of the logarithm was 26% (32% among films), against 53% for one constant. By a split made afterwards, the 71 that are based on transition metals give 21% against 28%, with 83% of clearly different pairs in the right order, where our bar is 85%. All ten that measure over 300 µΩ cm came out at 0.4 to 0.7 of that. Only one of the 93 held nitrogen, and none was a boride or phosphide of an early transition metal.", "cautions": ["Some of these results are doubtful; see the notes after them."], "at_300_k_microohm_cm": 211.0, "at_other_broadenings_microohm_cm": {"0.05 eV": 239.0, "0.2 eV": 196.0, "0.4 eV": 180.0}, "notes_on_the_results": {"cautions": ["In this cell, the program found no broadening at which the conductivity is level at 300 K.", "The ten checked alloys that were calculated at over 200 µΩ cm came out at 0.5 to 1.4 of their measured values, and mostly too low."]}}, "density_of_states": {"method": "Our sums over the same levels, in r²SCAN without spin, by our plane-wave PAW DFT code, each broadened by exp(−x²/s²) with s = 0.15 eV, and counting both spins.", "known_error": "It wasn't checked against measurements. A measured Sommerfeld coefficient is larger than the bare one, by the electrons' coupling to vibrations and spins.", "at_the_fermi_level_per_ev_and_atom": 0.45}, "run_times": ["r²SCAN ground state and Kubo–Greenwood sums in our DFT code (103 atoms): 228 s on 16 vCPUs (AMD EPYC)."]}